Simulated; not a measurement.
{"formula": "MnVO4", "space_group": "Imma", "property": "surface energy and band edges", "of": {"face": "(1 1 2)", "termination": "half a plane of O, with half a plane of Mn at 0.19 Å, half a plane of O at 0.38 Å and O at 0.60 Å beneath it as cut"}, "method": {"name": "r²SCAN+U (U = 1.7 eV on Mn and 1 eV on V) on a slab", "program": "dft", "known_error": "Magnets with a gap are untested, and on ten faces of other crystals ionisation energies were on average 0.8 eV too low in r²SCAN and 0.4 eV off in HSE06, and up to 1.7 and 1.1 too low. No slab in those tests had a U."}, "notes": ["The slab was started in the crystal's magnetic order, and no other was tried at the face.", "The band edges are the crystal's own, and leave out the face's states in the gap.", "The moments are sizes, for each element's outermost atoms, however deep those lie. Each is within a sphere whose radius is about 0.4 of its atom's shortest bond, so a change in that bond at the face changes the value by that alone.", "The cut isn't flat, but goes round some atoms.", "The cut breaks 10.7 Mn–O (1.91 to 2.25 Å) and 6.4 V–O (1.89 to 2.20 Å) bonds per nm², for the two new faces together.", "In the slab's middle, the orbitals that have a U started from the crystal's own filling. Near its faces they went on from a thinner slab's, which had started from that too. The free atoms were slightly shaken. The outer ions' other fillings weren't searched, and one may lie lower.", "The slab is bare and stoichiometric. A learned potential (PET-OMat) chose its cut and starting positions, from which r²SCAN+U relaxed it, with its middle held. A reconstruction may have been missed.", "The remaining notes are on the crystal's structure and ground state.", "In our tests on oxides, the gap in r²SCAN with a U missed measured ones by 0.5 eV on average, and was about as often too wide as too narrow.", "r²SCAN+U can choose the wrong magnetic order, or give one to a crystal that really has none."], "values": {"surface_energy_J_per_m2": 0.98, "ionisation_energy_eV": 6.99, "electron_affinity_eV": 5.41, "gap_at_face_eV": 1.03, "filled_surface_states_above_valence_top_eV": 0.23, "empty_surface_states_below_conduction_bottom_eV": 0.32, "tensile_surface_stress_averaged_over_directions_N_per_m": -0.4, "outer_atoms_move_out_from_slab_middle_A": {"O": -0.01}, "moment_within_spheres_of_topmost_atoms_μB": {"Mn": 3.14}, "their_moment_within_spheres_in_the_crystal_μB": {"Mn": 3.28}}, "structure": {"cell": {"a": 5.784, "b": 6.201, "c": 7.059}, "sites": [["Mn", "4c", 0.25, 0.25, 0.25], ["V", "4e", 0, 0.25, 0.7086], ["O", "8h", 0, 0.0487, 0.2395], ["O", "8i", 0.2338, 0.25, 0.5681]], "relaxed_in": "r²SCAN+U (U = 1.7 eV on Mn and 1 eV on V)", "starting_structure": "a calculated one from the Materials Project", "slab": {"atoms": 144, "thickness_A": 16.3, "surface_cell": {"a": 9.87, "b": 10.36, "gamma": 113.9}}}, "ground_state": {"method": "r²SCAN+U", "program": "dft", "energy_above_hull_meV_per_atom": 5, "magnetic_order": "antiferromagnetic"}, "notes_on_the_results": {"notes": ["A calculation of the band edges in HSE06 failed."]}, "run_times": {"this_property": ["The learned potential PET-OMat, first guess at the structure, which DFT may not use (24 atoms): 8 s on 4 vCPUs (Intel Xeon).", "The learned potential PET-OMat, screening and relaxations of candidate slabs, 5 runs: from 9 s (at most 96 atoms) to 5.3 min (at most 96 atoms, 11 faces) on 16 vCPUs, summing to 15 min.", "r²SCAN+U relaxation in a fixed cell, 8 runs (spin-polarised): from 48 s (24 atoms, 56 k-points, 6 steps) to 11 min (120 atoms, 4 k-points, cell with vacuum, 9 steps) on 16 vCPUs, summing to 29 min.", "r²SCAN+U single point, 10 runs (spin-polarised): from 13 s (24 atoms, 56 k-points) to 3.7 min (144 atoms, 6 k-points, cell with vacuum) on 16 vCPUs, summing to 15 min.", "r²SCAN+U single point with band energies, 2 runs (spin-polarised, cell with vacuum): 8.1 min (120 atoms, 8 k-points, bands at 22 k-points) and 9.4 min (144 atoms, 6 k-points, bands at 14 k-points) on 16 vCPUs (Intel Xeon).", "r²SCAN+U single point with band energies (24 atoms, 30 k-points, bands at 1 k-point, spin-polarised): 35 s on 4 vCPUs (Intel Xeon).", "HSE06 single point with band energies (24 atoms, 30 k-points, bands at 3 k-points, spin-polarised): 44 s on 16 vCPUs (AMD EPYC 9R45).", "HSE06 single point, unfinished (72 atoms, 3 k-points, spin-polarised, cell with vacuum): 20 h on 16 vCPUs (Intel Xeon).", "HSE06 single point, unfinished (96 atoms, 4 k-points, spin-polarised, cell with vacuum): 19 h on 32 vCPUs (Intel Xeon).", "Together these used 941 vCPU-hours.", "These runs were for 3 cuts of its faces together."]}}